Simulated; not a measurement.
{"film": "amorphous InGaZnO₄ (cooled at 3 K/ps)", "defect": "an oxygen vacancy", "method": "Plane-wave PAW DFT in VASP 6.6.1, with the potentials In_d, Ga_d_GW, Zn, O and H, at 450 eV, in a periodic amorphous cell of about 72 metal atoms, made self-consistent at the one k-point (¼, ¼, ¼). Each run begins with a rough one in PBEsol, which in a charged cell gives a BRMIX warning, as it starts from neutral atoms. Every run is a single point at a structure that r²SCAN relaxed in our DFT code, in a cell that a learned potential had quenched. A defect's structure is a minimum from a search about one site. It needn't be the lowest there, nor its charge the stable one. The cell has one defect for about 100 O, and a uniform background cancels any charge. Its O are matched to the perfect film's by the least movement, which also names any vacant site, and a distance from the defect is from the nearest of that site and its H. r²SCAN and LAK are meta-GGAs, and HSE06 is a screened hybrid. A shift is a core electron's binding energy, as XPS sees it, less its element's mean in the perfect cell. An initial-state shift has no hole, and is that of the depth of r²SCAN's 1s level, for the metals too. A shift with the hole comes from the cost in total energy of taking an electron from one atom's O 1s, In 3d, Ga 2p or Zn 2p shell and out of the cell, while the valence electrons relax, without spin, and the atoms and the other core electrons are held. That cost less the 1s level's depth is set against its mean over eight O, or two atoms of that metal, drawn at random from the perfect cell, and the difference is added to the initial-state shift. A defect's cell is aligned with the perfect one on the levels of the half of the atoms that lie furthest from the defect. The atoms described are any hydroxyl's O, the nearest metal to any H on metal and, where electrons are trapped, the nearby metal or pair of metals whose spheres gain most s electrons in r²SCAN. Beside an H, those must also match the metals that hold the electrons in our DFT code. If that leaves no O or no metal, the most changed one is added, which is that within 4 Å whose 1s level the defect moves most, up or down. In, Ga and Zn count as bonded to O within 2.65, 2.35 and 2.5 Å, and to H within 2.45, 2.2 and 2.25, and H to O within 1.3.", "film's_making": "The film is modelled by 8 cubic, periodic and stoichiometric cells of 168 atoms, with no surface and no hydrogen of their own. A learned potential cooled each from a melt, at 3 K/ps from 1,900 to 700 K, at no pressure. r²SCAN relaxed the cells to zero pressure, though a cube keeps a shear stress of about 1 GPa, and aged them: it put a vacancy (neutral, and +2) or a proton at each O, or a hydride beside each metal atom, relaxed, undid that and relaxed again, and kept any form that was over 0.04 eV lower with no O–O or metal–metal bond. A wider search can still find lower ones. A sputtered or ALD film isn't made so, and its structure may differ.", "known_errors": "An initial-state shift can have the wrong sign beside a defect: in our first 450 or so defects, r²SCAN's hole added 0.4 to 1.0 eV at a hydroxyl, and took 0.3 to 1.0 eV from a metal with trapped electrons, 0.2 ± 0.1 from a hydride's metal and 0.1 ± 0.2 from an O beside a vacancy. Beside a charged defect that was alone, with no free carriers, the shifts would be roughly 0.2 eV higher for each positive charge and lower for each negative one, which can be 100% of them, and that isn't added. The few drawn atoms leave the zero of the shifts with a hole unsure by about 0.04 eV, or 8% of a shift of 0.5 eV. In five defects' cells, a cutoff of 600 eV or four k-points moved r²SCAN's shifts by at most 0.01 eV, or 2% of their mean size. Between gases, such shifts were within about 5% of those of PySCF with all electrons, though each metal had only two or three gases. No larger cell was tried, and no second code has repeated a film.", "lab_check": "Against hydroxyls' measured O 1s shifts in eight crystalline hydroxides and oxyhydroxides, r²SCAN's were 14% (0.16 eV) off on average, mostly too small, which passes our bar of 25%. LAK's and HSE06's were 12% off. In amorphous InGaZnO₄, ZnGa₂O₄ and ZnAl₂O₄, seven separations of O 1s from a metal's line, less the same in that metal's own oxide, were 92% (0.23 eV) off in r²SCAN, which misses that bar, though the sources themselves scatter by 0.1 to 0.3 eV. The shifts of metal–metal bonds in GaSe and InSe had the right sign and were 33% too small, but are too few for a test. No shift at a vacancy or a hydride was checked.", "series": "XPS shifts: oxygen vacancies in amorphous InGaZnO₄ (cooled at 3 K/ps)", "cell": {"name": "cell 1, site 120", "atoms_with_no_defect": "In24 Ga24 Zn24 O96", "side_Å": 12.86, "film's_density_g/cm³": 5.88}, "charge": "0", "metals_about_the_vacant_site_in_the_perfect_film": "InGaZn2", "atoms_within_4_Å_of_the_defect_or_described_below,_by_their_numbers_in_this_cell,_xyz_in_Å": "the vacant site: 0.00 0.00 0.00; Zn 59: -0.67 -0.54 1.51; Ga 40: -0.51 -1.53 -0.71; Zn 70: 0.38 1.54 -1.69; In 11: 2.14 0.58 0.97; O 86: 1.37 -1.00 2.00; O 134: 1.72 2.18 -0.35; O 80: -1.50 1.94 -1.46; O 156: 1.32 0.07 -2.56; Zn 66: -2.73 0.42 -0.94; O 135: -0.42 2.62 1.46; O 107: -0.04 -3.01 0.50; O 108: -2.26 -1.46 -1.54; O 119: 0.43 -2.58 -1.96; O 150: -0.57 0.50 3.29; O 165: -3.00 1.42 0.69; Ga 28: -1.81 2.90 0.18; O 88: -1.89 -1.75 2.41; O 117: 3.76 0.15 -0.22; Ga 27: 1.54 -1.66 -3.10; Ga 30: 1.04 3.78 0.45", "atoms": [{"line": "O 1s of atom 86", "is": "the most changed O within 4 Å", "neighbours_(and_how_many_O_each_metal_has)": "Zn at 1.96 Å (4 O), In at 2.04 Å (4 O), In at 2.13 Å (6 O), Zn at 2.15 Å (3 O)", "from_the_defect_Å": 2.62, "in_the_perfect_film": "Zn at 1.89 Å (4 O), In at 2.04 Å (6 O), In at 2.04 Å (5 O)", "moved_from_there_Å": 0.38, "initial-state_shift_in_r²SCAN_eV": 0.57, "of_which_the_change_from_the_perfect_film_eV": 1.04, "shift_with_the_hole_eV": {"r²SCAN": 0.27, "LAK": 0.25, "HSE06": 0.3}}, {"line": "Ga 2p of atom 40", "is": "a metal with a share of the trapped electrons", "neighbours": "O at 1.88, 1.94 and 1.97 Å; nearest metal Zn at 2.44 Å", "from_the_defect_Å": 1.76, "in_the_perfect_film": "O at 1.84, 1.85, 1.85 and 1.87 Å; nearest metal Zn at 2.96 Å", "moved_from_there_Å": 0.15, "s_electrons_gained_in_r²SCAN": 0.12, "initial-state_shift_in_r²SCAN_eV": 0.38, "of_which_the_change_from_the_perfect_film_eV": 0.21, "shift_with_the_hole_eV": {"r²SCAN": -0.19, "LAK": -0.2, "HSE06": -0.19}}, {"line": "Zn 2p of atom 59", "is": "a metal with a share of the trapped electrons", "neighbours": "O at 1.94, 2.06 and 2.15 Å; nearest metal Ga at 2.44 Å", "from_the_defect_Å": 1.74, "in_the_perfect_film": "O at 1.97, 1.97, 2.04 and 2.07 Å; nearest metal In at 2.89 Å", "moved_from_there_Å": 0.84, "s_electrons_gained_in_r²SCAN": 0.07, "initial-state_shift_in_r²SCAN_eV": 0.96, "of_which_the_change_from_the_perfect_film_eV": 0.66, "shift_with_the_hole_eV": {"r²SCAN": 0.2, "LAK": 0.17, "HSE06": 0.15}}], "other_atoms_within_4_Å": {"columns": "the atom (and its neighbours), its distance from the defect in Å, its initial-state shift in r²SCAN, and the change in that from the perfect film, in eV", "rows": ["Zn 70 (4 O, was 5 O) 2.32 0.27 0.32", "In 11 (4 O, was 5 O) 2.42 0.44 0.67", "O 134 (InGaZn2) 2.80 0.66 0.35", "O 80 (InGaZn2) 2.85 0.13 0.01", "O 156 (InGaZn) 2.88 -0.22 0.05", "Zn 66 (4 O) 2.92 0.39 0.17", "O 135 (Ga3) 3.03 -0.19 0.00", "O 107 (In3Ga) 3.05 0.15 -0.06", "O 108 (In2GaZn, was InGaZn) 3.10 0.56 0.23", "O 119 (InGa2) 3.27 0.20 -0.02", "O 150 (InGaZn2) 3.37 0.46 -0.01", "O 165 (InGaZn, was InGaZn2) 3.39 -0.15 -0.51", "Ga 28 (5 O) 3.42 -0.09 -0.16", "O 88 (In2Zn) 3.53 -0.52 -0.09", "O 117 (InZn2) 3.77 0.02 0.29", "Ga 27 (4 O) 3.84 -0.37 -0.04", "Ga 30 (5 O) 3.95 -0.18 -0.10"]}, "initial-state_shifts_in_r²SCAN_of_the_cell's_95_O": {"mean_change_from_the_perfect_film_of_the_12_within_4_Å_eV": 0.11, "greatest_eV": {"here": 0.92, "at_the_same_sites_in_the_perfect_film": 0.87}, "number_over_+0.8_eV": {"here": 3, "at_the_same_sites_in_the_perfect_film": 1}}, "mean_seconds_for_one_hole_on_16_vCPUs,_with_the_last_two_starting_from_r²SCAN's_orbitals": {"the start in PBEsol": 256, "r²SCAN": 416, "LAK": 467, "HSE06": 2581}, "run_times": ["r²SCAN ground state, with core levels and field gradients, in VASP, 2 runs (167 to 168 atoms): 471 to 1,169 s each on 16 vCPUs (Intel Xeon).", "single points with a core hole in r²SCAN, then LAK, then HSE06, in VASP, 3 runs (167 atoms): 3,507 to 3,924 s each on 16 vCPUs (AMD EPYC, Intel Xeon).", "LAK ground state, with core levels and field gradients, in VASP (167 atoms): 1,065 s on 16 vCPUs (AMD EPYC).", "HSE06 ground state, with core levels and field gradients, in VASP (167 atoms): 2,769 s on 16 vCPUs (Intel Xeon)."]}